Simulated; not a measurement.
{"formula": "ZrTa4Mn5", "space_group": "P4/mmm", "property": "orbital make-up of the electronic states", "method": {"name": "r²SCAN, with Löwdin's projections of the states", "program": "our DFT code", "known_error": "In our tests on 61 crystals, our DFT code and VASP agreed within 0.05 eV on a centre and 1 point on a share nine times in ten, but another choice of orbitals often changes a share by 10 to 60% of itself, and typically moves a centre by 0.1 eV, or by 0.3 for an early metal's d and 0.7 for a metal's p."}, "notes": ["Our DFT code projects the states on free atoms' orbitals, made orthogonal by Löwdin's method, and our own script averages over energy, so counts and shares are approximate.", "A shell's centre is the mean energy of the middle 80% of its filled states, over all its element's atoms, and its marks are the means around their 10% and 90% points. Its count includes its share of the bonds, so a formally empty shell has one too.", "Energies are from the Fermi level, and states are counted down to −12 eV, or −17 for Zr 4d and Ta 5d. A shell may have gaps between its marks, so its centre is a mean and needn't be a level. Weight in a distant band can pull a mark far out, and the centre too.", "Densities of states are of both spins, and are converged to about 5%, except beside narrow peaks and in dips. Those at the Fermi level are averaged over about 0.1 eV, so beside a steep edge they take in its tail.", "The rest of the states lies in shells that aren't named, such as most elements' outer s, or in no orbital, as between the atoms. Most metals' empty p shells aren't projected on, so their neighbours' counts and shares take in part of that weight.", "These states are calculated without spin–orbit coupling, which would split Ta 5d."], "structure": {"cell": {"a": 3.064, "c": 15.395}, "sites": [["Zr", "1a", 0, 0, 0], ["Ta", "2g", 0, 0, 0.203], ["Ta", "2g", 0, 0, 0.4011], ["Mn", "1d", 0.5, 0.5, 0.5], ["Mn", "2h", 0.5, 0.5, 0.1091], ["Mn", "2h", 0.5, 0.5, 0.3041]], "relaxed_in": "r²SCAN", "starting_structure": "a calculated one from the Alexandria database"}, "values": {"filled_shells": {"Zr 4d": {"electrons_per_atom": 3.2, "centre_eV": -1.99, "lower_mark_eV": -3.7, "upper_mark_eV": -0.7}, "Ta 5d": {"electrons_per_atom": 4.0, "centre_eV": -2.56, "lower_mark_eV": -4.3, "upper_mark_eV": -1.0}, "Mn 3d": {"electrons_per_atom": 6.0, "centre_eV": -1.53, "lower_mark_eV": -3.3, "upper_mark_eV": -0.4}}, "states_at_the_fermi_level_per_eV_per_atom": 0.36, "mean_states_per_eV_per_atom_in_ranges_from_the_fermi_level": {"−1.5 to 0 eV": 1.52, "−0.3 to 0 eV": 0.79, "0 to 0.3 eV": 0.25, "0 to 1.5 eV": 0.58}, "shares_at_the_fermi_level_percent": {"Mn 3d": 61, "Ta 5d": 13, "Zr 4d": 5, "the rest": 21}, "states_at_the_fermi_level_per_eV_per_atom_of_its_element": {"Zr 4d": 0.18, "Ta 5d": 0.11, "Mn 3d": 0.44}}, "ground_state": {"method": "r²SCAN", "program": "our DFT code", "energy_above_hull_meV_per_atom": 60, "magnetic_order": "none"}, "notes_on_the_results": {"notes": ["Within 1.5 eV of the Fermi level the density of states, per eV and atom and averaged over about 0.1 eV, is highest (2.26) at the upper end of that range. Within 1.5 eV of the Fermi level it is lowest (0.22) at +0.25 eV."]}, "run_times": {"this_property": ["Our DFT code, r²SCAN single point with density of states (10 atoms, 432 k-points, 2,205-point k-mesh for the density of states): 13 s on 16 vCPUs (AMD EPYC)."]}}